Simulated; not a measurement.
{"material": "amorphous Si₅₃Li₂₉Al₁₈ oxide", "family": "silicate glasses and oxynitrides", "design": {"base": "Si", "second": "Al", "second_percent": 18, "third": "Li", "third_percent": 29, "fourth": null, "fourth_percent": 0, "nitrogen": 0}, "nominal_atomic_percent": {"Al": 7.27, "Li": 11.72, "O": 59.6, "Si": 21.41}, "method": "One cell of this glass, which learned potentials quenched from the melt and DFT then relaxed. One cell's values scatter about the glass's. Springs kept the hot anions from pairing. So fast a quench leaves more disorder than a real glass has, and the composition may really crystallise or unmix. VASP then calculated the cells in r²SCAN+rVV10 at one k-point, without spin. A cell counts as relaxed if no force is over 0.15 eV/Å. A learned potential proposes how the ions follow a strain or a field, and directions in which it slides are pinned. That can leave one cell's modulus a fifth too high. The moduli are Voigt's averages, an upper bound. Neighbours are counted within 1.32 times the cation's usual distance to its three nearest anions, and their means are over the cations. The mean bond length averages each kind of bond's median. The formation energy is from the elements' crystals and molecules, whose runs had their own cutoff and k-meshes, with no correction. The electrons' responses are plain r²SCAN's. The spectrum is of independent electrons on a finer mesh, with the empty bands raised by HSE06's shift. Tauc's line is fitted where α is 30,000 to 200,000 per cm, and no gap is given where it ends well below the cells' lowest transitions. The index is at 633 nm, from ε∞ in a finite field, with that spectrum's dispersion.", "check_against_measurements": {"summary": "Against measurements on dense films and bulk glasses of oxides and oxynitrides, this method's mean error, and its root-mean-square error in a change, were: density 1% low and 5% (45 cases); Young's modulus 18% low and 21% (29 cases); index 1% high and 3% (34 cases); dielectric constant κ 3% low and 37% (76 cases); Tauc gap 13% low and 23% (31 cases, and 1 with no value). Over amorphous materials of all sorts, they were 1% high and 2% for 50 bond lengths, and 1% high and 13% for 53 coordination numbers. No formation energy or thermal conductivity was compared.", "properties": {"density": {"bar": "met", "least_change_taken_as_resolved": "12%"}, "Young's modulus": {"bar": "missed, with an error in a change of 21% (23% among films), against a bar of 11% and 64% for predicting no change", "least_change_taken_as_resolved": "26%"}, "refractive index": {"bar": "missed, with an error in a change of 4.1% among films, against a bar of 3.5% and 19% for predicting no change", "least_change_taken_as_resolved": "7%"}, "dielectric constant κ": {"bar": "missed, with an error in a change of 37% (45% among films), against a bar of 15% and 90% for predicting no change", "least_change_taken_as_resolved": "57%"}, "Tauc gap": {"bar": "missed, with an error in a change of 23%, against a bar of 9% and 39% for predicting no change", "least_change_taken_as_resolved": "26%"}, "mean bond length": {"bar": "missed, with an error in a change of 2.7% among films, against a bar of 2% and 22% for predicting no change", "least_change_taken_as_resolved": "4%"}, "mean coordination number": {"bar": "missed, with an error in a change of 13% (15% among films), against a bar of 10% and 69% for predicting no change", "least_change_taken_as_resolved": "17%"}}}, "atoms_in_the_cell": {"Al": 7, "Li": 11, "O": 58, "Si": 21}, "density_g_per_cm3": 2.537, "youngs_modulus_gpa": 83.463, "mean_coordination": 4.179, "mean_bond_length_angstrom": 1.786, "formation_energy_ev_per_atom": -2.925, "static_dielectric_constant": 6.891, "refractive_index": 1.556, "tauc_gap_ev": 6.643, "bulk_modulus_gpa": 51.513, "shear_modulus_gpa": 33.929, "electronic_dielectric_constant": 2.392, "hse06_gap_between_levels_at_gamma_ev": 6.215, "failures": [], "structure_from_the_learned_potential": {"cubic_cell_side_angstrom": 10.588, "positions_angstrom": {"Al": [[4.754, 0.342, 2.867], [9.312, 2.794, 7.549], [2.429, 0.824, 9.213], [2.13, 1.893, 4.299], [7.165, 9.983, 0.87], [9.078, 5.717, 0.608], [7.301, 7.657, 2.176]], "Li": [[4.304, 9.546, 9.759], [4.617, 10.533, 5.792], [8.027, 5.156, 3.989], [3.609, 4.441, 5.332], [10.475, 4.09, 5.445], [4.087, 7.255, 6.391], [5.932, 5.127, 0.586], [10.33, 1.034, 0.133], [7.033, 3.198, 5.898], [6.507, 7.662, 9.788], [1.272, 9.8, 7.478]], "O": [[6.407, 8.431, 0.894], [0.955, 9.6, 5.483], [1.781, 1.11, 7.584], [5.827, 3.401, 1.564], [8.975, 4.625, 2.003], [4.812, 2.008, 3.5], [6.081, 0.742, 1.407], [0.322, 3.366, 7.117], [6.024, 0.671, 7.356], [6.307, 2.209, 9.737], [8.46, 6.666, 7.81], [3.955, 5.368, 6.834], [8.139, 2.368, 0.893], [9.351, 1.548, 8.703], [9.555, 8.069, 5.92], [5.536, 9.879, 4.046], [2.556, 2.925, 5.729], [0.354, 7.696, 9.618], [8.72, 2.278, 5.95], [6.311, 8.823, 6.234], [3.862, 9.836, 1.81], [0.323, 6.266, 7.399], [6.181, 5.654, 8.064], [5.287, 3.131, 7.546], [7.423, 7.95, 3.905], [7.586, 5.714, 10.18], [0.015, 2.67, 1.344], [3.411, 9.013, 6.102], [2.439, 8.505, 3.583], [8.181, 10.423, 10.177], [9.187, 10.522, 4.801], [10.195, 5.295, 9.936], [0.427, 1.872, 4.679], [2.994, 0.355, 4.387], [3.932, 7.065, 2.106], [9.258, 5.463, 5.445], [5.072, 7.194, 4.496], [1.734, 1.435, 0.103], [8.192, 4.01, 8.039], [8.312, 9.635, 2.146], [4.379, 4.669, 9.525], [10.328, 8.57, 3.403], [6.681, 3.808, 4.201], [1.999, 8.203, 0.877], [8.878, 2.235, 3.348], [5.861, 9.049, 8.812], [2.256, 2.438, 2.655], [0.029, 9.616, 0.912], [0.011, 10.015, 9.076], [6.343, 6.133, 2.317], [2.352, 9.663, 9.469], [8.235, 9.873, 7.665], [4.145, 1.049, 9.107], [2.09, 5.808, 9.239], [4.404, 4.75, 3.433], [2.508, 3.301, 8.493], [9.021, 7.322, 1.475], [2.324, 3.935, 0.516]], "Si": [[10.079, 9.169, 4.89], [1.773, 2.675, 7.161], [9.155, 3.021, 1.97], [1.05, 9.004, 10.274], [6.549, 2.18, 0.737], [1.65, 2.616, 1.199], [5.486, 3.449, 3.233], [0.55, 6.237, 9.016], [9.088, 10.558, 8.865], [9.683, 8.824, 1.956], [4.885, 4.711, 7.921], [5.415, 1.754, 8.449], [7.71, 5.435, 8.544], [2.765, 4.424, 9.638], [9.451, 1.534, 4.708], [6.132, 8.506, 4.658], [6.619, 9.689, 7.585], [9.524, 6.574, 6.552], [2.486, 9.451, 4.894], [4.925, 6.295, 3.113], [3.042, 8.456, 2.062]]}}, "structure_relaxed_by_dft": {"cubic_cell_side_angstrom": 10.528, "positions_angstrom": {"Al": [[4.68, 0.327, 2.877], [9.275, 2.775, 7.524], [2.427, 0.79, 9.179], [2.132, 1.872, 4.281], [7.079, 9.897, 0.826], [9.016, 5.684, 0.574], [7.264, 7.621, 2.167]], "Li": [[4.303, 9.498, 9.874], [4.627, 10.495, 5.775], [7.969, 5.2, 3.96], [3.574, 4.446, 5.265], [10.459, 4.025, 5.362], [4.073, 7.235, 6.385], [5.867, 5.095, 0.556], [10.193, 1.157, 0.096], [7.028, 3.259, 5.923], [6.421, 7.562, 9.733], [1.378, 9.693, 7.408]], "O": [[6.317, 8.35, 0.888], [0.948, 9.583, 5.43], [1.811, 1.099, 7.546], [5.817, 3.381, 1.558], [8.886, 4.622, 1.986], [4.826, 1.979, 3.503], [6.022, 0.724, 1.363], [0.336, 3.35, 7.085], [5.963, 0.67, 7.298], [6.305, 2.226, 9.658], [8.44, 6.634, 7.751], [3.871, 5.363, 6.802], [8.123, 2.326, 0.878], [9.332, 1.536, 8.691], [9.518, 8.021, 5.869], [5.512, 9.79, 4.007], [2.566, 2.899, 5.695], [0.27, 7.621, 9.633], [8.669, 2.244, 5.946], [6.23, 8.744, 6.222], [3.814, 9.767, 1.781], [0.371, 6.258, 7.357], [6.149, 5.652, 7.926], [5.237, 3.129, 7.487], [7.397, 7.847, 3.914], [7.519, 5.694, 10.091], [0.036, 2.711, 1.381], [3.363, 8.989, 6.127], [2.446, 8.408, 3.593], [8.137, 10.324, 10.103], [9.104, 10.457, 4.749], [10.124, 5.197, 9.845], [0.425, 1.868, 4.643], [3.015, 0.333, 4.323], [3.889, 6.993, 2.064], [9.249, 5.409, 5.404], [5.017, 7.133, 4.47], [1.693, 1.433, 0.088], [8.12, 3.974, 7.961], [8.204, 9.528, 2.127], [4.398, 4.688, 9.482], [10.281, 8.537, 3.353], [6.645, 3.836, 4.21], [1.91, 8.143, 0.91], [8.798, 2.235, 3.34], [5.832, 9.023, 8.808], [2.295, 2.381, 2.637], [10.525, 9.624, 0.888], [0.028, 9.906, 8.969], [6.313, 6.086, 2.301], [2.352, 9.572, 9.434], [8.185, 9.834, 7.581], [4.132, 1.065, 9.111], [2.095, 5.824, 9.242], [4.359, 4.701, 3.4], [2.52, 3.321, 8.455], [8.973, 7.273, 1.442], [2.355, 3.92, 0.541]], "Si": [[10.019, 9.123, 4.839], [1.793, 2.669, 7.134], [9.096, 3.023, 1.972], [1.006, 8.955, 10.209], [6.525, 2.16, 0.722], [1.661, 2.601, 1.201], [5.475, 3.425, 3.229], [0.545, 6.195, 8.981], [9.05, 10.475, 8.797], [9.615, 8.78, 1.913], [4.843, 4.71, 7.855], [5.379, 1.761, 8.399], [7.66, 5.41, 8.459], [2.781, 4.434, 9.608], [9.383, 1.526, 4.685], [6.095, 8.424, 4.641], [6.569, 9.636, 7.55], [9.511, 6.532, 6.501], [2.48, 9.39, 4.872], [4.888, 6.239, 3.08], [2.999, 8.381, 2.05]]}}, "run_times": ["melt and quench on the learned potential PET-MAD-S 1.6 (with VASP's single points, to correct its pressure), 6 runs (97 to 103 atoms): 4,371 to 7,647 s each on 4 vCPUs (AMD EPYC).", "r²SCAN+rVV10 relaxation in VASP, 6 runs (97 to 103 atoms): 180 to 737 s each on 16 vCPUs (AMD EPYC, Intel Xeon).", "r²SCAN response to a field in VASP, 4 runs (97 to 103 atoms): 636 to 866 s each on 16 vCPUs (AMD EPYC, Intel Xeon).", "r²SCAN+rVV10 force constants in VASP, 4 runs (97 to 103 atoms): 374 to 464 s each on 16 vCPUs (AMD EPYC, Intel Xeon).", "r²SCAN+rVV10 elastic constants in VASP, 6 runs (97 to 103 atoms): 523 to 1,084 s each on 16 vCPUs (AMD EPYC, Intel Xeon).", "HSE06 levels in VASP, 4 runs (97 to 103 atoms): 87 to 138 s each on 16 vCPUs (AMD EPYC, Intel Xeon).", "r²SCAN optical spectrum in VASP, 4 runs (97 to 103 atoms): 236 to 906 s each on 16 vCPUs (AMD EPYC, Intel Xeon).", "r²SCAN response to a field in VASP (again, by damped steps, as the Born charges had missed their sum rule) (103 atoms): 1,334 s on 16 vCPUs (AMD EPYC)."]}